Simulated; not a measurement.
{"formula": "LaZnSi", "space_group": "P-6m2", "property": "relaxed structure and formation energy", "method": {"name": "r²SCAN", "program": "dft", "known_error": "On alloys and other crystals with few anions or none in our tests, it missed measured formation enthalpies by 0.05 eV per atom and volumes by 1.5% on average. Its competing phases and elements may have used any of our builds. Put on one zero, their energies agreed within 0.13 meV per atom in nine of ten, but about one magnetic run in fifty ended in another state."}, "notes": ["A learned potential took the relaxation's first steps, and DFT finished it. No distortion of lower symmetry was looked for, except any that an order of spins or orbitals brings, so the crystal may be unstable against one.", "The hull is built from a list of measured and predicted phases of these elements, in the same method. Most of those were relaxed by a learned potential and then loosely by DFT, which in a few left the potential's cell as it was.", "The states at the Fermi level are averaged over about 0.1 eV.", "The formation energy is relative to double hcp La, hcp Zn and diamond Si."], "caution": "Some of these results are doubtful; see the notes after them.", "values": {"formation_energy_eV_per_atom": -0.718, "energy_above_hull_meV_per_atom": 0, "cohesive_energy_eV_per_atom": 4.08, "band_gap_eV": 0.0, "states_at_fermi_level_per_eV_per_atom": 0.61, "unenhanced_sommerfeld_coefficient_mJ_per_K2_per_mol_of_atoms": 1.43, "density_g_per_cm3": 5.69, "volume_Å3_per_atom": 22.62, "magnetic_order": "none", "dimensions_of_bonding": 3, "is_polar": false, "nearest_neighbours_Å": {"Zn–Si": 2.43, "La–Zn": 3.29}, "neighbours": {"La": "6 Zn at 3.29 Å and 6 Si at 3.29 Å", "Zn": "3 Si at 2.43 Å and 6 La at 3.29 Å", "Si": "3 Zn at 2.43 Å and 6 La at 3.29 Å"}, "lowest_mixture_of_other_formulas": [{"formula": "La3Zn2Si4", "space_group": "C2/m", "share_of_atoms": 0.5, "formation_energy_eV_per_atom": -0.773, "structure_is_from": "Alexandria"}, {"formula": "La3Zn4Si2", "space_group": "C2/m", "share_of_atoms": 0.5, "formation_energy_eV_per_atom": -0.594, "structure_is_from": "Alexandria"}], "energy_above_that_mixture_meV_per_atom": -34}, "structure": {"cell": {"a": 4.211, "c": 4.419}, "sites": [["La", "1a", 0, 0, 0], ["Zn", "1d", "1/3", "2/3", 0.5], ["Si", "1f", "2/3", "1/3", 0.5]], "relaxed_in": "r²SCAN", "before_relaxation": {"source": "a calculated one, made by putting other elements into a structure from the Materials Project or the Crystallography Open Database and relaxing it with the learned potential PET-OMat", "space_group": "P-6m2", "cell": {"a": 4.228, "c": 4.406}, "sites": [["La", "1a", 0, 0, 0], ["Zn", "1d", "1/3", "2/3", 0.5], ["Si", "1f", "2/3", "1/3", 0.5]]}}, "notes_on_the_results": {"notes": ["Another structure of this formula, one built by analogy with a form of LaZnSn, in space group P6_3/mmc, lies 5 meV per atom below the crystal, which counts as a tie, and has nearly the same volume.", "The relaxed crystal is itself among the listed phases, one built by analogy with a form of CeZnSi.", "No lower state came from starting with parallel or opposed spins. The first, coarse run had moments, which died in the relaxation."]}, "run_times": {"relaxation_and_ground_state": ["The learned potential PET-MAD, first guess at the structure, which DFT may not use (3 atoms): 16 s on 4 vCPUs (Intel Xeon).", "r²SCAN single point, 10 runs: from 4 s (3 atoms, 648 k-points, spin-polarised, light settings) to 33 s (6 atoms, 400 k-points, spin-polarised, light settings) on 4 vCPUs, summing to 1.9 min.", "r²SCAN relaxation, 3 runs (3 atoms, 4 steps): from 14 s (9×9×9 k-mesh, spin-polarised) to 40 s (3,840 k-points) on 4 vCPUs (Intel Xeon), summing to 71 s.", "r²SCAN single point with band energies (3 atoms, 900 k-points, bands at 258 k-points): 15 s on 4 vCPUs (Intel Xeon Platinum 8488C).", "Together these used 15 vCPU-minutes."]}}